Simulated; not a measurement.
{"formula": "AgZnInF6", "space_group": "P-31c", "property": "lattice thermal conductivity", "of": {"temperature_K": 600}, "method": {"name": "the phonons' Boltzmann equation with three-phonon, four-phonon and isotope scattering, and wave-like tunnelling between branches, on forces from r²SCAN", "program": "The DFT code, phono3py 4.13 and FourPhonon 1.3, with our own scripts for the force constants", "known_error": "In our tests near 300 K, some in PBEsol, crystals that were too anharmonic for this method or had imaginary modes came out at 0.3 to 4 times the measured value."}, "notes": ["The crystal is taken as perfectly ordered, and any mixing of its elements on one kind of site, as in a solid solution, would usually lower the conductivity, and greatly if their masses differ widely.", "Wavevectors q are in the reciprocal axes of the conventional cell.", "The remaining notes are on the crystal's structure and ground state.", "r²SCAN puts Cu's and Ag's filled d levels too high, so such a compound's gap is typically 1 to 2 eV too narrow, and can close."], "caution": "Some of these results are doubtful; see the notes after them.", "values": {"conductivity_W_per_m_K": null}, "structure": {"cell": {"a": 5.514, "c": 9.975}, "sites": [["Ag", "2b", 0, 0, 0], ["Zn", "2c", "1/3", "2/3", 0.25], ["In", "2d", "2/3", "1/3", 0.25], ["F", "12i", 0.0069, 0.3722, 0.1404]], "relaxed_in": "r²SCAN", "starting_structure": "a calculated one from the Alexandria database"}, "ground_state": {"method": "r²SCAN", "program": "dft", "energy_above_hull_meV_per_atom": 37, "magnetic_order": "none"}, "notes_on_the_results": {"notes": ["The conductivity isn't settled, since in displacements as large as thermal motion's at 600 K the cubic forces are 33.3% of the harmonic ones, and we trust force constants of the lattice at rest only up to 30%. The fitted force constants give no imaginary phonon.", "Its phonons' widths are on average 14.2% of their frequencies, where we trust this perturbation theory only up to 8%. Without four-phonon scattering, whose calculated rates are unsure once they are so high, the mean width would be 9.1%. The solution itself came to 0.87 W/(m K), as a mean over directions. That and the figures below may be far off, and count as no values. In our tests, crystals that were too anharmonic mostly came out at 0.4 to 0.9 times their measured conductivities, but CuI at 4 times. The force constants were fitted to the forces in 78 randomly displaced supercells, with Born charges found by perturbation theory with r²SCAN.", "By direction, the solution came to 1.00 W/(m K) in the plane of a and b, and 0.63 along c.", "The heat capacity is 2.74 MJ/(m³ K). In displacements as large as classical thermal motion's, the cubic forces are 33% of the harmonic ones. The strongest bonds set that figure, which says little of a loosely held atom. Over all the modes, most of which carry little heat, the phonons' widths are on average 14.2% of their frequencies, and would be 9.1% without four-phonon scattering. Four-phonon collisions make 31% of the scattering of those that carry the heat.", "Half of the heat is carried by phonons below 39 cm⁻¹, and nine tenths below 196, in a spectrum that reaches 490 and whose widest gap runs from 278 to 304. Half is carried by free paths of over 2.3 nm, in modes that hold 1.5% of the heat capacity. Half is carried by phonons that are faster than 1.5 km/s, and half by those that live longer than 1.5 ps. These medians follow whichever modes still carry the heat, so more scattering can raise them.", "By frequency, in steps of 50 cm⁻¹ from zero, the shares of the heat are 63, 16, 7, 5, 2, 1, 1 and 3%, with 3% above 400. By branch, counted from the lowest at each wavevector, the first 6 carry 15, 21, 16, 10, 5 and 3%, and the other 48 together 29%.", "These are the 8 modes with the largest shares of the heat on this mesh of 405 wavevectors, each with its number of equivalent wavevectors, its frequency, speed and lifetime, and their joint share: branch 3 at q = (1/9, 0, 0), ×6, 35 cm⁻¹, 4.4 km/s, 4.0 ps, 8.3%; branch 2 at q = (1/9, 0, 1/5), ×12, 18 cm⁻¹, 2.1 km/s, 6.6 ps, 5.0%; branch 4 at q = (1/9, 0, 1/5), ×12, 39 cm⁻¹, 3.5 km/s, 1.7 ps, 3.8%; branch 2 at q = (1/9, 0, 0), ×6, 16 cm⁻¹, 2.1 km/s, 7.4 ps, 3.4%; branch 1 at q = (1/9, 0, 1/5), ×12, 16 cm⁻¹, 1.6 km/s, 7.7 ps, 3.2%; branch 1 at q = (1/9, 0, 0), ×6, 11 cm⁻¹, 1.3 km/s, 13 ps, 2.2%; branch 3 at q = (0, 0, 1/5), ×2, 19 cm⁻¹, 2.7 km/s, 8.4 ps, 2.1%; branch 5 at q = (1/9, 0, 2/5), ×12, 48 cm⁻¹, 3.1 km/s, 1.3 ps, 1.8%. The modes nearest Γ also stand for the longer waves that the mesh misses, so their shares, and those of the lowest frequencies, depend on the mesh. The four-phonon rates are sampled at random, so the lifetime and share of a mode that is scattered mostly that way can be far off.", "It would be 22% higher without four-phonon scattering, the same with one isotope of each element, and the same by relaxation times. Tunnelling between modes gives 53% of it, or 0.46 W/(m K), which is left out of the shares of the heat above. Our own correction for the longest sound waves, which phono3py's mesh samples poorly, gives 6% of the conductivity. In grains of 100 nm, whose walls scatter every phonon, it is 0.85 W/(m K), or 98% as much. That includes 0.46 W/(m K) of tunnelling, which was calculated again with the walls' scattering added to the modes' widths. Of the heat in those grains, tunnelling aside, half is carried below 39 cm⁻¹ and nine tenths below 205, and the lowest three branches carry 50%. With tunnelling, the conductivity within such a grain is 0.97 W/(m K) along a, 0.97 along b and 0.61 along c. Tunnelling isn't calculated again for the mean values without four-phonon scattering and with one isotope of each element, but is held at 0.46 W/(m K).", "By the fitted force constants, the lowest optical mode at Γ is 45 cm⁻¹, moving the atoms mostly perpendicular to c, with 40% of its kinetic energy on In, 38% on F and 22% on Zn; and the lowest mode of the waves that double the cell, at A, is 27 cm⁻¹, moving the atoms mostly perpendicular to c, with 30% of its kinetic energy on In, 30% on F, 22% on Ag and 17% on Zn. Under 40 cm⁻¹ the fit can be off by tens of cm⁻¹, and can hide a weak instability. A mode can be low because its atoms are heavy, so these shares needn't show which atom is held most loosely.", "At 600 K its phonons are strongly damped. Heat then also shifts their frequencies, which is left out, and can change the value by a third or more.", "A separate calculation of its harmonic spectrum, by frozen waves, found no imaginary mode at its own wavevectors."]}, "run_times": {"this_property": ["Drawing of randomly displaced supercells: 2 s on 4 vCPUs (AMD EPYC).", "r²SCAN single point, 76 runs: from 8 s (54 atoms, 2×2×2 k-mesh) to 21 s (90 atoms, 6 k-points) on 16 vCPUs, summing to 16 min.", "r²SCAN single point, 6 runs (54 atoms, 6 k-points): 19 to 21 s each on 4 vCPUs (AMD EPYC), summing to 2.0 min.", "r²SCAN DFPT permittivity and Born charges with their ground state (18 atoms, 75 k-points, further k-points of its own for the field's response): 33 s on 16 vCPUs (AMD EPYC).", "phono3py and FourPhonon, phonon Boltzmann transport with three-phonon scattering and randomly sampled four-phonon processes, after a fit of force constants to given forces (18 atoms, 405 three-phonon q-points): 4.0 min on 16 vCPUs (AMD EPYC).", "Together these used 5.7 vCPU-hours."]}}